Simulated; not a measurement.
{"formula": "Ba2Mn3As2O2", "space_group": "I4/mmm", "property": "electric field gradients and quadrupole couplings", "method": {"name": "r²SCAN", "program": "dft", "known_error": "In our tests on 74 crystals, none a known magnet or with a U, 83 quadrupole couplings lay typically 10% from the measured ones, but small ones can be far off, and in four salts with nearly degenerate d orbitals Fe's Mössbauer splittings were mostly 1.6 to 3 times too large."}, "notes": ["The gradients are for atoms at rest. Vzz is the tensor's principal value of largest size. A coupling is the size of eQVzz/h, for the isotope's tabulated quadrupole moment Q (Stone, IAEA, INDC(NDS)-0833, 2021). A site's number counts its element's sites in the structure's order.", "The remaining notes are on the crystal's structure and ground state.", "r²SCAN can give a metal moments that are too large, or that the real one lacks, and can choose the wrong order.", "r²SCAN's large moments on Mn made several metals' volumes over 5% too large in our tests."], "values": {"sites": {"Ba": {"Vzz_1e21_V_per_m2": -2.96, "asymmetry": 0.06, "isotope": "137Ba", "quadrupole_coupling_size_MHz": 16.9, "highest_NQR_line_MHz": 8.45}, "Mn1": {"Vzz_1e21_V_per_m2": 13.3, "asymmetry": 0.01, "isotope": "55Mn", "quadrupole_coupling_size_MHz": 107, "highest_NQR_line_MHz": 32.0}, "Mn2": {"Vzz_1e21_V_per_m2": 1.63, "asymmetry": 0.06, "isotope": "55Mn", "quadrupole_coupling_size_MHz": 13.0, "highest_NQR_line_MHz": 3.91}, "As": {"Vzz_1e21_V_per_m2": 1.15, "asymmetry": 0.26, "Vzz_axis": "along c", "isotope": "75As", "quadrupole_coupling_size_MHz": 8.65, "highest_NQR_line_MHz": 4.37}, "O": {"Vzz_1e21_V_per_m2": 5.01, "asymmetry": 0.73, "isotope": "17O", "quadrupole_coupling_size_MHz": 3.1, "highest_NQR_line_MHz": 0.858}}}, "structure": {"cell": {"a": 4.213, "c": 19.961}, "sites": [["Ba", "4e", 0, 0, 0.411], ["Mn", "2a", 0, 0, 0], ["Mn", "4d", 0, 0.5, 0.25], ["As", "4e", 0, 0, 0.1766], ["O", "4c", 0, 0.5, 0]], "relaxed_in": "r²SCAN", "starting_structure": "a calculated one from the Materials Project"}, "ground_state": {"method": "r²SCAN", "program": "dft", "energy_above_hull_meV_per_atom": 0, "magnetic_order": "antiferromagnetic"}, "notes_on_the_results": {"notes": ["By Löwdin's projections, As's p orbital along the axis of Vzz holds 1.44 electrons, and the two across it 1.42 each on average. These counts move charge from anions to cations, so they compare only between sites with like neighbours, and to about 0.03 electron. So small an imbalance says little about the gradient.", "At Ba, Mn1, Mn2 and O, a coarser mesh of k-points may change the gradient by up to a quarter, or by 0.04 × 10²¹ V/m² where it is small.", "The gradients are those of the magnetic state, whose order, uneven filling of the orbitals or slight distortion can give a site a gradient or an asymmetry that the structure's symmetry forbids. Where it makes a site's atoms differ, the largest is given. Vzz runs from +4.85 to +5.01 at O. An NQR line leaves out the hyperfine field of that order, which would split it."]}, "run_times": {"this_property": ["r²SCAN single point with electric field gradients, 2 runs (18 atoms, spin-polarised): 73 s (252 k-points) and 2.1 min (512 k-points) on 16 vCPUs (AMD EPYC).", "r²SCAN single point (18 atoms, 252 k-points, spin-polarised): 91 s on 16 vCPUs (AMD EPYC).", "Together these used 77 vCPU-minutes."]}}